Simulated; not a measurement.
{"formula": "CsGaSn2F8", "space_group": "P-1", "property": "Mössbauer parameters", "of": {"nucleus": "119Sn"}, "method": {"name": "r²SCAN", "program": "dft", "known_error": "In our tests its isomer shifts missed 27 measured ones by 0.12 mm/s on average, and its splittings were typically a quarter off, and too large for tin(II)."}, "notes": ["The parameters are for atoms at rest. Velocities are for the γ ray of 23.87 keV. The splitting has the sign of eQVzz, for the excited level's tabulated quadrupole moment Q of −132 mb (Stone, IAEA, INDC(NDS)-0833, 2021).", "The isomer shift is against CaSnO₃ or SnO₂, from the density at the nucleus by a straight line that is fitted to the measured shifts of 27 sites. How well it ranks similar crystals hasn't been tested.", "Spin–orbit coupling is left out, which can move the gradients at and beside Sn. In our tests it moved some heavy elements' by next to nothing, and Bi's in Bi₂Se₃ by over half.", "The remaining notes are on the crystal's structure and ground state.", "The gap of a halide in r²SCAN is typically 25 to 35% too narrow, by our tests."], "caution": "The crystal's structure or ground state is in some doubt; see the notes after the results.", "structure": {"cell": {"a": 5.413, "b": 5.116, "c": 8.002, "alpha": 86.31, "beta": 90.89, "gamma": 83.7}, "sites": [["Cs", "1a", 0, 0, 0], ["Ga", "1b", 0, 0, 0.5], ["Sn", "2i", 0.4481, 0.4897, 0.299], ["F", "2i", 0.0759, 0.7094, 0.3683], ["F", "2i", 0.2527, 0.17, 0.3825], ["F", "2i", 0.2383, 0.8638, 0.6684], ["F", "2i", 0.2898, 0.4261, 0.0783]], "relaxed_in": "r²SCAN", "starting_structure": "a calculated one from the Alexandria database"}, "values": {"sites": {"Sn": {"isomer_shift_mm_per_s": 3.32, "quadrupole_splitting_mm_per_s": 2.07, "Vzz_1e21_V_per_m2": -24.6, "asymmetry": 0.29, "Vzz_axis": "at 27° to its shortest bond (to F)"}}}, "ground_state": {"method": "r²SCAN", "program": "dft", "energy_above_hull_meV_per_atom": 53, "magnetic_order": "none"}, "notes_on_the_results": {"notes": ["By Löwdin's projections, Sn's valence shell holds 1.67 s and 1.14 p electrons, of which the p orbital along the axis of Vzz holds 0.49 electrons, and the two across it 0.33 each on average. These counts move charge from anions to cations, so they compare only between sites with like neighbours, and to about 0.03 electron. In our tests an imbalance of under 0.2 electron followed the gradient poorly. In a few test crystals an s electron was worth about +3.6 mm/s of shift, and a p electron −0.4.", "The remaining notes are on the crystal's structure and ground state.", "The crystal's relaxation moved far from the starting structure.", "Started from a learned potential's guess instead, DFT relaxes the crystal into another form, with space group P-1 and 18.58 Å³ per atom, which is 37 meV per atom lower, and which the energy above the hull doesn't count."]}, "run_times": {"this_property": ["r²SCAN single point with electric field gradients (12 atoms, 192 k-points): 13 s on 16 vCPUs (Intel Xeon).", "r²SCAN single point (12 atoms, 192 k-points): 15 s on 16 vCPUs (Intel Xeon).", "Together these used 7.5 vCPU-minutes."]}}